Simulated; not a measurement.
{"formula": "Mg2OSe", "space_group": "Pmmn", "property": "point defect", "of": {"defect": "Al on Mg's site", "site": ["Mg", "2b", 0.25, 0.75, 0.4538]}, "method": {"name": "HSE06 supercell at one k-point, with the atoms held where r²SCAN left them after a search in PBEsol, and corrected for its size", "program": "VASP 6.6.1, with our DFT code for the band gap and the permittivities, and pydefect 0.10.1 for the correction"}, "notes": ["Charges from +1 to −1 were calculated, in a supercell of 64 atoms whose images lie 10.9 Å apart. There, at one mean-value k-point, away from Γ, VASP relaxed eleven defect structures with PBEsol, and then, with r²SCAN, the best at each charge that the defect held. A relaxation stops, often at its first step in the second functional, once it is predicted to gain under 4 meV more in the first or 8 meV in the second, and that gain is counted. One that runs out of steps may have up to 50 meV left. The size correction (after Kumagai and Oba) uses a static permittivity of 12.6 to 15.2 by axis. Of two sites it is on the one that is lowest at a charge of +1, by 0.53 eV in PBEsol. Its other charges were started only there, and on another site its levels may differ.", "Only the nearest neighbours are listed, so longer bonds may be left out.", "The remaining notes are on the crystal's structure and ground state.", "The gap in r²SCAN is typically 20 to 30% too narrow, by our tests."], "caution": "Some of these results are doubtful; see the notes after them.", "values": {"host_band_gap_eV": 3.57, "stable_charges": [1, 0], "further_charges_may_be_stable": true, "transition_levels": [{"charges": "+1/0", "above_valence_band_eV": 3.55, "below_conduction_band_eV": 0.02, "kind": "shallow donor"}]}, "structure": {"origin_choice": 2, "cell": {"a": 3.684, "b": 4.047, "c": 8.092}, "sites": [["Mg", "2a", 0.25, 0.25, 0.1697], ["Mg", "2b", 0.25, 0.75, 0.4538], ["O", "2a", 0.25, 0.25, 0.4237], ["Se", "2a", 0.25, 0.25, 0.8339]], "relaxed_in": "r²SCAN", "starting_structure": "a calculated one from the Alexandria database"}, "ground_state": {"method": "r²SCAN", "program": "our DFT code", "energy_above_hull_meV_per_atom": 71, "magnetic_order": "none"}, "notes_on_the_results": {"notes": ["VASP then ran HSE06 on two of the defect's structures and on the perfect cell, with the atoms held. Those are the states that were stable in r²SCAN or might become so, and the hybrid hasn't tested any other charge. The valence-band top is the perfect cell's highest level, moved by r²SCAN's step from its k-point to the true top, and the gap of 3.6 eV is HSE06's by our DFT code.", "As the Fermi level rises through the gap, the defect's charge goes from +1 to 0. (+1/0) is shallow: no deeper state of its electron was found, and a hydrogen-like model with a calculated band mass of 0.26 free-electron masses binds it by roughly 0.018 eV. No negative state was found to be stable in the gap (but no starting structure put a second electron into the first one's distortion).", "Counting from the valence-band top, the study from r²SCAN's energies, in the same gap, has (+1/0) at 3.30 eV. That study's energy at a charge of 0 isn't plain r²SCAN's, whose self-interaction tends to spread a carrier. The trapped electron's energy is taken from its orbital, as calculated in the same structure without that carrier. Not all of that study's levels are settled.", "At a charge of +1, it has 4 O at 1.89 Å and 2 Se at 3.02 Å, where Mg had 4 O at 2.04 to 2.09 Å and 2 Se at 2.97 Å.", "A shallow level's depth isn't the hybrid's own, since the model takes its mass and permittivity from the study in r²SCAN. HSE06 often makes so wide a gap too narrow, by a few tenths of an eV or, in the widest, by over 2 eV, so levels may lie further from one edge or both than is given, and one just inside the true gap may be missed."], "on_the_method": {"known_error": "Twenty donors' levels were 0.13 eV from measured ones on average, but the eight deeper than 0.1 eV were 0.3 off and the worst 1.2."}}, "run_times": {"this_property": ["Our DFT code, r²SCAN single point (8 atoms, 72 k-points): 5 s on 4 vCPUs (Intel Xeon 6975P-C).", "Our DFT code, HSE06 single point with band energies (8 atoms, 75 k-points, bands at 3 k-points): 28 s on 16 vCPUs (Intel Xeon).", "Our DFT code, r²SCAN single point with band energies (8 atoms, 160 k-points, bands at 4 k-points): 5 s on 4 vCPUs (AMD EPYC 9R45).", "Our DFT code, r²SCAN DFPT Γ-point phonons, permittivity and Born charges with their ground state (8 atoms, 72 k-points, 500-point k-mesh for the density and further k-points of its own for the field's response): 26 s on 16 vCPUs (AMD EPYC).", "pydefect, finite-size charge corrections, 15 runs: 2 to 3 s each on 4 vCPUs (AMD EPYC), summing to 34 s.", "Its runs, timed or not, include those on the perfect crystal, and the semilocal search for the defect's structures."]}}